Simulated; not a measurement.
{"formula": "KMg2AlF8", "space_group": "C2/m", "property": "spin–orbit splittings at the band edges", "method": {"name": "r²SCAN with spin–orbit coupling", "program": "dft", "known_error": "In our tests on 11 semiconductors with no atom heavier than tellurium, r²SCAN's split-off energies were typically 5% under the measured ones (in Carrier and Wei, arXiv:cond-mat/0403409), while its gaps are usually too narrow, and its spin splittings have had only one test against measurement (Sakano et al., arXiv:1205.3005)."}, "notes": ["The bands, and so the gap, were made self-consistent with spin–orbit coupling, with no atom moved.", "The crystal has an inversion, which with time reversal keeps every level twofold, so no band's spins are split.", "The remaining notes are on the crystal's structure and ground state.", "The gap of a halide in r²SCAN is typically 25 to 35% too narrow, by our tests."], "values": {"r²SCAN_gap_without_the_coupling_eV": 7.44, "r²SCAN_gap_with_the_coupling_eV": 7.44, "valence_top_at": "Γ", "conduction_bottom_at": "Γ", "valence_spin_splitting_meV": 0, "valence_spin_splitting_coefficient_α_eV_Å": 0, "conduction_spin_splitting_meV": 0, "conduction_spin_splitting_coefficient_α_eV_Å": 0}, "structure": {"cell": {"a": 7.73, "b": 6.082, "c": 6.983, "beta": 104.6}, "sites": [["K", "2a", 0, 0, 0], ["Mg", "4i", 0.449, 0, 0.7694], ["Al", "2c", 0, 0, 0.5], ["F", "4i", 0.2375, 0, 0.5531], ["F", "4i", 0.3412, 0, -0.0062], ["F", "8j", 0.0109, 0.2138, 0.687]], "relaxed_in": "r²SCAN", "starting_structure": "a calculated one from the Alexandria database"}, "ground_state": {"method": "r²SCAN", "program": "dft", "energy_above_hull_meV_per_atom": 100, "magnetic_order": "none"}, "notes_on_the_results": {"notes": ["Without the coupling, neither edge is a threefold level that lies clear of the other bands, so no split-off energy is given."]}, "run_times": {"this_property": ["r²SCAN+SOC single point with band energies (12 atoms, 75 k-points, with a search for the band edges over many further k-points): 11 s on 16 vCPUs (Intel Xeon)."]}}